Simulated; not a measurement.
{"material": "amorphous Ta₆₈B₃₂", "nominal_atomic_percent": {"B": 32.0, "Ta": 68.0}, "how_its_cells_were_made": "The learned potential PET-MAD-S 1.6 cooled 6 melts of about 100 atoms (starting temperature 4500 K) at 120 K/ps, with its pressure corrected to DFT's, to 45% of their starting temperature, and then to 300 K in a few ps. VASP, in r²SCAN at one k-point, without spin, then relaxed each glass's atoms and volume at 0 K. So fast a quench leaves more disorder than a real glass has, and the composition may really crystallise or unmix.", "cells": 6, "density": {"method": "The volume that VASP's r²SCAN gave after the learned potential's quench.", "known_error": "Against 31 measured amorphous metals it was 3% high on average, and its root-mean-square error in a change was 9%.", "g_per_cm3": 14.5}, "resistivity": {"method": "Calculated by the Kubo–Greenwood formula, in r²SCAN without spin, by our plane-wave PAW DFT code, at 500 eV on a shifted 3×3×3 mesh. The formula's delta function is broadened to a half-width of 0.1 eV at 1/e of its height. The cells' conductivities are averaged over the axes and then over the cells. The structure is VASP's relaxed one, with no thermal motion, so the temperature enters only by the Fermi function. Spin–orbit coupling, localisation beyond the cell, and a real sample's impurities, voids and surfaces are left out.", "known_error": "It narrowly missed our bar on 93 measured amorphous metals with under 40% of Mn, Fe and Co. It was about 10% low on average, and the root-mean-square error of the logarithm was 26% (32% among films), against 53% for one constant. By a split made afterwards, the 71 that are based on transition metals give 21% against 28%, with 83% of clearly different pairs in the right order, where our bar is 85%. All ten that measure over 300 µΩ cm came out at 0.4 to 0.7 of that. Only one of the 93 held nitrogen, and none was a boride or phosphide of an early transition metal.", "numerical_tests": "In tests on other cells, a 4×4×4 mesh moved seven resistivities by −2 to +7%. In PBEsol, 200 atoms moved three glasses' by about 1%, and raised a better conductor's by 19%. Our own sum on VASP's matrix elements agreed within 3% in three cells, in r²SCAN and PBEsol.", "cautions": ["Some of these results are doubtful; see the notes after them."], "at_300_k_microohm_cm": 181.0, "its_standard_error_over_the_cells": 3.0, "by_cell_microohm_cm": {"1": 174.0, "2": 185.0, "3": 189.0, "4": 173.0, "5": 180.0, "6": 188.0}, "at_other_broadenings_microohm_cm": {"0.05 eV": 180.0, "0.2 eV": 178.0, "0.4 eV": 173.0}, "notes_on_the_results": {"cautions": ["In cells 2, 4 and 6, the program found no broadening at which the conductivity is level at 300 K.", "Among the checked alloys that were calculated at 100 to 200 µΩ cm, one constant did as well as this method (22%), so a small difference from another such alloy may not be real."]}}, "thermal_conductivity": {"method": "The electrons' part is from the same Kubo–Greenwood sums, in r²SCAN without spin, by our plane-wave PAW DFT code. The vibrations' part is by the harmonic theory of Allen and Feldman, in r²SCAN without spin, by our plane-wave PAW DFT code. That relaxed the atoms of cells 1 and 2 again, and found the force constants by perturbation theory, at 500 eV and Γ with the levels smeared by 0.2 eV. They were interpolated to 4×4×4 wavevectors, and the theory's delta function was given a standard deviation of 0.53 to 0.54 meV. The structure is frozen at every temperature. Anharmonicity and the long free paths of sound waves are left out.", "known_error": "It failed our check on 17 totals from laboratories, with a root-mean-square error of the logarithm of 44%, against 42% for a guess from one resistivity for all. Without one paper's three Fe–Sn films, whose values are indirect, those are 27 and 39%. By a split made afterwards, the seven non-magnetic ones, all bulk glasses of Zr or Pd, give 9 and 15%, but are too few to judge by. The electrons' part has the resistivity's error. In five non-magnetic glasses the vibrations' part was 0.4 to 0.8 of what the measured total leaves after the Wiedemann–Franz law. Only room temperature was compared.", "total_at_300_k_w_per_m_k": 4.53, "electrons_part_at_300_k_w_per_m_k": 4.03, "their_lorenz_number_v2_per_k2": 2.44e-08, "vibrations_part_at_300_k_w_per_m_k": 0.49, "total_by_temperature_w_per_m_k": {"100 K": 1.76, "150 K": 2.48, "200 K": 3.17, "250 K": 3.85, "300 K": 4.53, "400 K": 5.89, "500 K": 7.26, "600 K": 8.65}}, "thermopower": {"method": "The same Kubo–Greenwood sums, in r²SCAN without spin, by our plane-wave PAW DFT code.", "known_error": "It isn't converged in the mesh or the broadening, and halving or doubling that flipped its sign in about a third of 270 alloys. In three papers' nine glasses, eight of them based on Ca or Ga, its sign was right, and its root-mean-square error was 4 µV/K, against 6 for guessing zero. It didn't follow their changes with composition.", "at_300_k_microvolt_per_k": 1.6, "its_standard_error_over_the_cells": 1.0, "at_other_broadenings_microvolt_per_k": {"0.05 eV": 3.3, "0.2 eV": 1.1}}, "density_of_states": {"method": "Our sums over the same levels, in r²SCAN without spin, by our plane-wave PAW DFT code, each broadened by exp(−x²/s²) with s = 0.15 eV, and counting both spins.", "known_error": "It wasn't checked against measurements. A measured Sommerfeld coefficient is larger than the bare one, by the electrons' coupling to vibrations and spins.", "at_the_fermi_level_per_ev_and_atom": 0.52, "bare_sommerfeld_coefficient_mj_per_k2_and_mole_of_atoms": 1.2, "by_depth_below_the_fermi_level_per_ev_and_atom": {"0.5 eV": 0.64, "1 eV": 0.76, "1.5 eV": 0.85, "2 eV": 0.86, "2.5 eV": 0.81, "3 eV": 0.74, "3.5 eV": 0.62, "4 eV": 0.48, "4.5 eV": 0.41, "5 eV": 0.36, "5.5 eV": 0.32, "6 eV": 0.25, "6.5 eV": 0.15, "7 eV": 0.17, "7.5 eV": 0.11, "8 eV": 0.21}}, "thermodynamics": {"method": "Our harmonic sums over the modes of cells 1 and 2, in r²SCAN without spin, by our plane-wave PAW DFT code, at constant volume and with no part for electrons or spins.", "known_error": "They weren't checked against measurements. They leave out anharmonicity, expansion, the glass transition and the configurational entropy.", "heat_capacity_j_per_g_k": {"100 K": 0.103, "150 K": 0.128, "200 K": 0.145, "250 K": 0.158, "300 K": 0.166, "400 K": 0.178, "500 K": 0.184, "600 K": 0.187}, "vibrational_entropy_at_300_k_j_per_k_and_mole_of_atoms": 29.0, "zero_point_energy_mev_per_atom": 48.8}, "run_times": ["r²SCAN ground state and Kubo–Greenwood sums in our DFT code, 6 runs (100 atoms): 171 to 211 s each on 16 vCPUs (AMD EPYC).", "r²SCAN relaxation, perturbation theory and Allen–Feldman sums in our DFT code, 2 runs (100 atoms): 513 to 552 s each on 16 vCPUs (AMD EPYC)."]}